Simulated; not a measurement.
{"what": "the F 1s, In 3d and O 1s XPS lines at a defect", "defect": "a vacancy of O", "passivant": "2 F", "place": "1.2 Å into the amorphous Al₂O₃ from interface 1, bixbyite In₂O₃(001) under amorphous Al₂O₃", "stack": "amorphous Al₂O₃ on bixbyite In₂O₃(001)", "model": "The clean cell has 230 atoms and is 10.2 × 10.2 Å in the plane. It repeats 15 Å of bixbyite In₂O₃ and 12 Å of amorphous Al₂O₃, with no vacuum. The periodic stack has 15 Å of bixbyite In₂O₃(001), at its own lattice, and 12 Å of amorphous Al₂O₃, with two abrupt interfaces and no hydrogen. The glass was melted and quenched between the crystal's faces, with springs to keep the crystal whole, on the learned potential NEP89, and then annealed on the learned potential PET-MAD, while a restraint kept the layers from polarising along the normal. This one was chosen from 8 that r²SCAN relaxed, by their energies, gaps, built-in fields and odd coordinations. r²SCAN aged it by keeping whichever of 140 local disturbances lowered it, and relaxed its atoms and its period. It is one model of many possible local structures. The disorder of so small a cell leaves a built-in field of about 0.5 V/nm in the film, in HSE06, which shifts its levels with depth.", "method": "XPS binding energies by ΔSCF in VASP 6.6.1, with plane waves to 420 eV and PAW potentials, in the screened hybrid HSE06, the meta-GGA r²SCAN and the GGA PBEsol, each self-consistent. A binding energy is the total energy with one core electron taken from one atom, less the ground state's, with the atoms held. The valence electrons relax about the hole. The hole is spherical and has no spin, and the other core electrons are frozen, so there are no multiplets, spin–orbit splittings, satellites or widths. The structures were relaxed beforehand in our DFT code's HSE06. The runs have the one k-point (¼, ¼, ¼). The electron leaves the cell, and the hole's periodic images are removed by this study's own solution of Komsa and Pasquarello's model, with the layers' calculated optical permittivities. That leaves a lone hole at its nearest interface, with the thick layer on each side going on for ever, and with any layer of under 8.5 Å between them as it is. No layer has free carriers. The defect has the lowest form that a search found near its site, from starts that were built by rule or proposed by learned potentials. It's named as it was built, and its bonds show what it became. Only a few of the added and near atoms have a hole. Most near ones were picked for a bond to an added atom or for the largest change of their potential in our DFT code, so they aren't typical. Each charge has the spin that a search for lower electronic states found in our DFT code, and keeps it with the hole. Of the charges that stayed at the defect, those given are up to three that HSE06 has lowest as the Fermi level crosses the upper half of the gap of bixbyite In₂O₃, with the one at its top, and the neutral one of a bare O vacancy. None under −4 was tried, and those over +4 only for some impurities and added protons. The defect's own images are removed by that model too, with static permittivities, and its cell is lined up with the clean stack at the far atoms. The PAW files are Al_GW, F, In_d and O. VASP's warning from BRMIX comes once, as a charged cell's run starts from neutral atoms' densities, and is harmless there. Where mixing didn't settle, a run went on by direct minimisation, and any error from FEXCP is that first try's.", "known_errors": "Against measurements, this study's HSE06 values (r²SCAN's at metals) were off on average by 0.32 eV (28.4%) in 55 shifts of atoms at interfaces or defects (with the right sign in 50 of the 51 of 0.3 eV or more), 0.33 eV (12.1%) in 16 shifts between layers (with the right sign in 16 of the 16 of 0.3 eV or more) and 0.42 eV (42% of a typical shift of 1 eV) in 38 lines counted from another element's or from a metal's Fermi level. Our marks are 25% with nine right signs in ten for each of the first two groups, and 0.5 eV for the third. By those, the first misses. Without GeO₂'s values, whose miss led us to change Ge's PAW file, the first group was 0.29 eV (26.6%) off, and the first misses. 49 more measured values have no calculated one. A measured peak's assignment to a bonding is itself often inferred, and some were measured on another shell, as Ga's and Ge's 3d. Of the shifts in the first two groups, In's 2 were 0.20 eV (41%) off, too small; O's 12 were 0.50 eV (32.1%) off. As a test of the frozen core, HSE06's shifts between gas molecules were set against all-electron ΔSCF in PySCF: F 1s was, on average over 9 shifts, 0.05 eV (3%) off, mostly too large; In 3d was, in one shift, within 0.01 eV (1%); O 1s was, on average over 15 shifts, 0.02 eV (1%) off. In r²SCAN, a cell of twice the area moved six shifts in three clean stacks by up to 0.04 eV (4% of a shift of 1 eV), and a 4 × 4 mesh of k-points by up to 0.01. A shift between two layers includes this model's interface dipole. Its error can only be judged from the band offsets, which have the functional's own error too. Over this study's defects the size checks average 0.02, 0.03 and 0.07 eV at charges 0, ±1 and ±2 (about 9, 3 and 6% of the initial-state changes), though far-reaching forms have none. At ±3 and ±4, where few have one, the correction for the defect's images averages 0.4 eV (25%). No higher charge has one, so those are the least sure. ", "notes": ["With the defect in charge 0, 4 bonds beyond the defect's own atoms have formed or broken, so the changes include a rearrangement of the stack."], "conventions": "A shift is positive where the binding energy is higher, and counts from a layer's mean line in the clean stack: In 3d and O 1s from that of the bixbyite In₂O₃. A mean line is that of the layer's regular inner atoms, with their mean initial state and the mean screening of up to three of them. A shift's initial-state part is that of the core's Kohn–Sham level in the ground state, and its final-state part is the rest, which comes from how the hole is screened. Each binding energy is calculated as a difference from the same line in a gas, and put on an absolute scale by the measured F 1s at 694.23 eV in HF (as given in Huang, J. Chem. Theory Comput., 20, 7990, 2024) and O 1s at 539.9 eV in H₂O (as given in Huang, J. Chem. Theory Comput., 20, 7990, 2024). A shift uses no measured value. The valence edge of bixbyite In₂O₃ is its bulk's, at the layer's middle in the clean stack, in each functional's own bands, and a crystal's includes spin–orbit coupling. Its distance from this cell's last filled level is our DFT code's, with r²SCAN's for PBEsol. A measurement from the Fermi level is higher by that level's height over the edge. An IAO charge is an atom's charge in our DFT code's intrinsic atomic orbitals, in HSE06, without the hole. Atoms keep their numbers in the clean stack. A depth counts from the plane that divides two layers, which an interface's own atoms can lie on either side of. Interface 1 is bixbyite In₂O₃(001) under amorphous Al₂O₃. Interface 2 is bixbyite In₂O₃(001) over amorphous Al₂O₃. Added atoms follow the last. A change is an atom's binding energy with the defect, less its own in the clean stack. Places in Å count from the defect's centre, with z across the layers.", "mean_lines_of_the_clean_stack": [{"line": "In 3d", "layer": "bixbyite In₂O₃", "inner_atoms": 32, "of_which_a_hole_counts_in_the_mean": 3, "shift_eV": "the zero", "In 3d binding energy from the valence edge of bixbyite In₂O₃, less that of gaseous InCl₃ from the vacuum, eV": {"HSE06": -11.67, "r²SCAN": -11.04, "PBEsol": -10.78}, "standard_deviation_of_their_initial_state_shifts_in_PBEsol_eV": 0.08, "slope_of_the_layer's_initial_state_shifts_along_z_in_PBEsol_eV_per_nm": -0.09, "part of the line that is screening by the other layers, in the continuum model, eV": 0.03}, {"line": "O 1s", "layer": "bixbyite In₂O₃", "inner_atoms": 36, "of_which_a_hole_counts_in_the_mean": 3, "shift_eV": "the zero", "O 1s binding energy from the valence edge of bixbyite In₂O₃, eV": {"HSE06": 527.18, "r²SCAN": 527.84, "PBEsol": 528.2}, "standard_deviation_of_their_initial_state_shifts_in_PBEsol_eV": 0.05, "slope_of_the_layer's_initial_state_shifts_along_z_in_PBEsol_eV_per_nm": -0.09, "part of the line that is screening by the other layers, in the continuum model, eV": 0.02}, {"line": "O 1s", "layer": "amorphous Al₂O₃", "inner_atoms": 31, "of_which_a_hole_counts_in_the_mean": 3, "shift_eV": {"HSE06": 1.03, "r²SCAN": 1.11, "PBEsol": 1.05}, "O 1s binding energy from the valence edge of bixbyite In₂O₃, eV": {"HSE06": 528.22, "r²SCAN": 528.95, "PBEsol": 529.25}, "standard_deviation_of_their_initial_state_shifts_in_PBEsol_eV": 0.43, "slope_of_the_layer's_initial_state_shifts_along_z_in_PBEsol_eV_per_nm": -0.27, "part of the line that is screening by the other layers, in the continuum model, eV": -0.06}], "the_same_atoms_in_the_clean_stack": [{"atom": "In48", "place": "0.7 Å into the bixbyite In₂O₃ from interface 1", "bonds_angstrom": {"O172": 2.104, "O100": 2.113, "O114": 2.169, "O97": 2.179, "O206": 2.282, "O193": 2.379}, "iao_charge": 1.26, "In 3d shift, eV": {"HSE06": 0.12, "r²SCAN": 0.13, "PBEsol": 0.13}, "parts_of_PBEsol's_shift_eV": {"initial_state": 0.03, "final_state": 0.1}}, {"atom": "O86", "place": "2.9 Å into the bixbyite In₂O₃ from interface 1", "bonds_angstrom": {"In35": 2.118, "In37": 2.15, "In42": 2.224, "In45": 2.28}, "iao_charge": -0.82, "O 1s shift, eV": {"HSE06": -0.16, "r²SCAN": -0.15, "PBEsol": -0.14}, "parts_of_PBEsol's_shift_eV": {"initial_state": -0.19, "final_state": 0.05}}], "with_the_defect": [{"charge": "0", "net_spin_moment_mu_B": 0, "Fermi levels at which our DFT code's HSE06 has it lowest of the charges that stayed at the defect, in eV over the valence edge of bixbyite In₂O₃ where that layer comes nearest, in a gap of 2.6 eV": [0.0, 2.6], "place": "0.8 Å into the amorphous Al₂O₃ from interface 1", "new_bonds_angstrom": {"In42–F231": 2.38, "In45–F231": 2.1, "In46–O117": 2.36, "Al127–O194": 1.87, "Al140–O216": 1.98, "Al147–F232": 1.74, "Al151–O227": 1.82}, "broken_bonds_angstrom": {"In45–O194": 3.3}, "atoms_with_a_hole": [{"atom": "F231", "which": "added", "place": "0.3 Å into the bixbyite In₂O₃ from interface 1", "bonds_angstrom": {"In45": 2.103, "In42": 2.382}, "bond_angles_degrees": [100], "iao_charge": -0.51, "F 1s binding energy from the valence edge of bixbyite In₂O₃, eV": {"HSE06": 681.32, "r²SCAN": 682.12, "PBEsol": 682.27}}, {"atom": "F232", "which": "added", "place": "1.5 Å into the amorphous Al₂O₃ from interface 1", "bonds_angstrom": {"Al147": 1.739}, "iao_charge": -0.54, "F 1s binding energy from the valence edge of bixbyite In₂O₃, eV": {"HSE06": 682.12, "r²SCAN": 682.93, "PBEsol": 683.04}}, {"atom": "In48", "which": "2.5 Å from the defect's centre", "place": "0.7 Å into the bixbyite In₂O₃ from interface 1", "bonds_angstrom": {"O172": 2.08, "O100": 2.116, "O97": 2.175, "O114": 2.181, "O206": 2.25}, "iao_charge": 1.28, "In 3d shift, eV": {"HSE06": 0.51, "r²SCAN": 0.49, "PBEsol": 0.46}, "parts_of_PBEsol's_shift_eV": {"initial_state": 0.35, "final_state": 0.11}, "change_eV": {"HSE06": 0.39, "r²SCAN": 0.36, "PBEsol": 0.33}, "parts_of_PBEsol's_change_eV": {"initial_state": 0.32, "final_state": 0.01}}, {"atom": "O86", "which": "4.2 Å from the defect's centre", "place": "2.7 Å into the bixbyite In₂O₃ from interface 1", "bonds_angstrom": {"In35": 2.15, "In45": 2.183, "In42": 2.192, "In37": 2.216}, "iao_charge": -0.81, "O 1s shift, eV": {"HSE06": 0.27, "r²SCAN": 0.27, "PBEsol": 0.25}, "parts_of_PBEsol's_shift_eV": {"initial_state": 0.2, "final_state": 0.05}, "change_eV": {"HSE06": 0.43, "r²SCAN": 0.42, "PBEsol": 0.39}, "parts_of_PBEsol's_change_eV": {"initial_state": 0.39, "final_state": 0.0}}], "near_atoms_angstrom": {"F232": [-0.02, -0.65, 0.65], "Al147": [-1.46, 0.29, 0.9], "F231": [-0.02, 1.4, -1.07], "O114": [-2.15, -0.51, -0.74], "In48": [-0.65, -1.88, -1.55], "O190": [2.59, -0.58, -0.59], "O119": [-1.73, 2.07, 0.6], "In45": [1.73, 0.75, -2.04], "O188": [1.24, 2.17, 1.23], "O178": [-0.92, 0.92, 2.63], "Al138": [0.82, 1.32, 2.69], "Al151": [2.25, -2.17, -0.02], "O97": [0.41, -0.68, -3.02], "Al121": [-0.23, 3.14, 0.48], "O172": [0.99, -3.0, -0.91], "O120": [-2.71, -0.79, 1.67], "O115": [2.35, -2.18, 1.71], "O194": [1.04, 3.68, -0.7], "O103": [-1.87, 1.76, -3.07], "In42": [-0.46, 3.37, -2.33], "O86": [0.91, 2.13, -3.51]}, "PBEsol's initial-state changes of the near atoms' lines, with no hole, eV": {"Al147 2p": 0.3, "O114 1s": 0.23, "In48 3d": 0.32, "O190 1s": 0.16, "O119 1s": 0.0, "In45 3d": -0.01, "O188 1s": -0.31, "O178 1s": -0.09, "Al138 2p": -0.14, "Al151 2p": 0.23, "O97 1s": 0.06, "Al121 2p": 0.05, "O172 1s": 0.31, "O120 1s": 0.03, "O115 1s": -0.07, "O194 1s": -0.42, "O103 1s": 0.03, "In42 3d": 0.33, "O86 1s": 0.39}}], "agreement_of_the_functionals_on_the_changes": {"margin": 0.1, "all methods": {"on_each_atom's_sign": {"agree": 2, "disagree": 0}, "on_each_pair's_order": {"agree": 0, "disagree": 0, "too_close_to_tell": 1}}, "r²SCAN against HSE06": {"on_each_atom's_sign": {"agree": 2, "disagree": 0}, "on_each_pair's_order": {"agree": 0, "disagree": 0, "too_close_to_tell": 1}, "mean_difference": -0.02, "mean_absolute_difference_as_percent_of_the_mean_size": 4.9, "mean_absolute_difference_in_changes_between_atoms_as_percent_of_their_mean_size": null}, "PBEsol against HSE06": {"on_each_atom's_sign": {"agree": 2, "disagree": 0}, "on_each_pair's_order": {"agree": 0, "disagree": 0, "too_close_to_tell": 1}, "mean_difference": -0.05, "mean_absolute_difference_as_percent_of_the_mean_size": 12.2, "mean_absolute_difference_in_changes_between_atoms_as_percent_of_their_mean_size": null}}, "median minutes for one hole on 32 CPUs, with each functional starting from the last one's orbitals": {"PBEsol": 3.5, "r²SCAN": 4.1, "HSE06": 21.1}, "run_times": ["single points of the ground state in VASP, in PBEsol, then r²SCAN, then HSE06, 2 runs (230 to 231 atoms): 2,770 to 3,010 s each on 32 vCPUs (AMD EPYC).", "single points with a core hole in VASP, in PBEsol, then r²SCAN, then HSE06, 15 runs (230 to 231 atoms): 1,158 to 2,596 s each on 32 vCPUs (AMD EPYC, Intel Xeon)."]}